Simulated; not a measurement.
{"formula": "AgBiSBr2", "space_group": "Cmcm", "property": "electric field gradients and quadrupole couplings", "method": {"name": "r²SCAN+rVV10", "program": "dft", "known_error": "In our tests on 74 crystals, 83 quadrupole couplings of various elements lay typically 10% from the measured ones, and within 25% four times in five, though small ones can be far off."}, "notes": ["The gradients are for atoms at rest. Vzz is the tensor's principal value of largest size. A coupling is the size of eQVzz/h, for the isotope's tabulated quadrupole moment Q (Stone, IAEA, INDC(NDS)-0833, 2021, and for Bi arXiv:2503.19488). The gradients are calculated with harder PAW data than usual, which can change the gradients at elements other than Bi by about a tenth.", "Spin–orbit coupling is left out, which can move the gradients at and beside Bi. In our tests it moved some heavy elements' by next to nothing, and Bi's in Bi₂Se₃ by over half.", "The remaining notes are on the crystal's structure and ground state.", "The ground state's two gaps alone don't show whether spin–orbit coupling has inverted the bands.", "r²SCAN+rVV10 puts Cu's and Ag's filled d levels too high, so such a compound's gap is typically 1 to 2 eV too narrow, and can close.", "With spin–orbit coupling a gap in r²SCAN+rVV10 is usually too narrow, unless the bands are inverted, so it needn't be nearer the real one than the gap without."], "structure": {"cell": {"a": 4.048, "b": 13.956, "c": 9.139}, "sites": [["Ag", "4a", 0, 0, 0], ["Bi", "4c", 0, 0.2979, 0.25], ["S", "4c", 0, 0.923, 0.25], ["Br", "8f", 0, 0.3492, 0.5641]], "relaxed_in": "r²SCAN+rVV10", "starting_structure": "a calculated one, made by putting other elements into a structure from the Materials Project or the Crystallography Open Database and relaxing it with the learned potential PET-OMat"}, "values": {"sites": {"Ag": {"Vzz_1e21_V_per_m2": -12.2, "asymmetry": 0.19}, "Bi": {"Vzz_1e21_V_per_m2": 36.2, "asymmetry": 0.25, "Vzz_axis": "along c", "isotope": "209Bi", "quadrupole_coupling_size_MHz": 369, "highest_NQR_line_MHz": 61.2}, "S": {"Vzz_1e21_V_per_m2": -7.94, "asymmetry": 0.43, "isotope": "33S", "quadrupole_coupling_size_MHz": 13.3, "highest_NQR_line_MHz": 6.87}, "Br": {"Vzz_1e21_V_per_m2": 11.8, "asymmetry": 0.54, "isotope": "79Br", "quadrupole_coupling_size_MHz": 88.1, "highest_NQR_line_MHz": 46.1}}}, "ground_state": {"method": "r²SCAN+rVV10", "program": "dft", "energy_above_hull_meV_per_atom": 0, "magnetic_order": "none"}, "notes_on_the_results": {"notes": ["By Löwdin's projections, Bi's p orbital along the axis of Vzz holds 0.66 electrons, and the two across it 0.74 each on average. These counts move charge from anions to cations, so they compare only between sites with like neighbours, and to about 0.03 electron. In our tests an imbalance of under 0.2 electron followed the gradient poorly."]}, "run_times": {"this_property": ["r²SCAN+rVV10 single point with electric field gradients (10 atoms, 144 k-points, 800 eV cutoff): 1.8 min on 4 vCPUs (Intel Xeon).", "r²SCAN+rVV10 single point (10 atoms, 144 k-points): 50 s on 4 vCPUs (Intel Xeon).", "Together these used 11 vCPU-minutes."]}}